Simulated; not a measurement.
{"series": "Hf0.5Zr0.5O2 with 1 X on cation sites and 1 P on cation sites, in a cell of 32 formula units, stress-free", "what_changes": "the element X", "about": "These values are gathered from the members' own records, and the series may have further members that aren't given here. A pair of members is compared in the methods that have both. The methods disagree on it if two put it in opposite orders, each by more than any stated margin, and it's otherwise too close to tell if one is within that margin. Signs are counted likewise. A percentage is null where the mean size is within the margin. Agreement between methods doesn't show that they're right.", "quantities": [{"quantity": "the monoclinic (P2₁/c) phase's energy over the polar phase's, in meV per formula unit", "methods_and_checks": ["DFT, from structures that the learned potential PET-MAD proposed. Each semilocal functional has its own relaxations, and any other method is a single point on those of r²SCAN+rVV10. The nearest checks against measurements follow, for r²SCAN+rVV10. The tetragonal phase's energy over the monoclinic's at 0 K, against the heats of that change in hot HfO2 and ZrO2: 28% too high on 2 values (mark 30%); the change is 98% off. This missed our marks. Whether the dopants with which one lab found a high remanent polarisation (Y, La, Sr, Ba, Nd, Sm and Er) favour polar over monoclinic HfO2, at 6.25%, more than those with a low one (Al, Ga, In, Mg, Co and Ni): 42 of 42 pairs go the right way. This met our marks. The order within either group wasn't tested. Which way HfO2's phases move with more Y, Sr, Ba, Mg or Ce, against experiment: 5 of 6 go the right way. This met our marks. The wrong one is Mg's."], "members": [{"member": "Al", "r²SCAN+rVV10": -47.3, "r²SCAN": -61.8, "PBEsol": -61.4, "LDA": -51.4, "HSE06": -73.9}, {"member": "Ga", "r²SCAN+rVV10": -42.9, "r²SCAN": -59.2, "PBEsol": -58.5, "LDA": -47.0, "HSE06": -72.8}, {"member": "Sc", "r²SCAN+rVV10": -28.7, "r²SCAN": -45.5, "PBEsol": -46.8, "LDA": -34.3, "HSE06": -58.7}, {"member": "Y", "r²SCAN+rVV10": -22.9, "r²SCAN": -39.7, "PBEsol": -41.3, "LDA": -28.8, "HSE06": -52.4}, {"member": "La", "r²SCAN+rVV10": -14.5, "r²SCAN": -31.7, "PBEsol": -32.6, "LDA": -19.6, "HSE06": -44.6}], "agreement": {"margin": 2.0, "all methods": {"on_each_member's_sign": {"agree": 5, "disagree": 0}, "on_each_pair's_order": {"agree": 9, "disagree": 0, "too_close_to_tell": 1}}, "r²SCAN against r²SCAN+rVV10": {"on_each_member's_sign": {"agree": 5, "disagree": 0}, "on_each_pair's_order": {"agree": 10, "disagree": 0}, "mean_difference": -16.3, "mean_absolute_difference_as_percent_of_the_mean_size": 52.2, "mean_absolute_difference_in_changes_between_members_as_percent_of_their_mean_size": 6.9}, "PBEsol against r²SCAN+rVV10": {"on_each_member's_sign": {"agree": 5, "disagree": 0}, "on_each_pair's_order": {"agree": 10, "disagree": 0}, "mean_difference": -16.9, "mean_absolute_difference_as_percent_of_the_mean_size": 53.9, "mean_absolute_difference_in_changes_between_members_as_percent_of_their_mean_size": 13.0}, "LDA against r²SCAN+rVV10": {"on_each_member's_sign": {"agree": 5, "disagree": 0}, "on_each_pair's_order": {"agree": 10, "disagree": 0}, "mean_difference": -4.96, "mean_absolute_difference_as_percent_of_the_mean_size": 15.9, "mean_absolute_difference_in_changes_between_members_as_percent_of_their_mean_size": 6.0}, "HSE06 against r²SCAN+rVV10": {"on_each_member's_sign": {"agree": 5, "disagree": 0}, "on_each_pair's_order": {"agree": 9, "disagree": 0, "too_close_to_tell": 1}, "mean_difference": -29.2, "mean_absolute_difference_as_percent_of_the_mean_size": 93.5, "mean_absolute_difference_in_changes_between_members_as_percent_of_their_mean_size": 8.8}}}, {"quantity": "the tetragonal (P4₂/nmc) phase's energy over the polar phase's, in meV per formula unit", "methods_and_checks": ["DFT, from structures that the learned potential PET-MAD proposed. Each semilocal functional has its own relaxations, and any other method is a single point on those of r²SCAN+rVV10. The nearest checks against measurements follow, for r²SCAN+rVV10. The tetragonal phase's energy over the monoclinic's at 0 K, against the heats of that change in hot HfO2 and ZrO2: 28% too high on 2 values (mark 30%); the change is 98% off. This missed our marks. Whether the dopants with which one lab found a high remanent polarisation (Y, La, Sr, Ba, Nd, Sm and Er) favour polar over monoclinic HfO2, at 6.25%, more than those with a low one (Al, Ga, In, Mg, Co and Ni): 42 of 42 pairs go the right way. This met our marks. The order within either group wasn't tested. Which way HfO2's phases move with more Y, Sr, Ba, Mg or Ce, against experiment: 5 of 6 go the right way. This met our marks. The wrong one is Mg's."], "members": [{"member": "Al", "note": "Its own record lists a doubt. The cell that is listed as tetragonal is so only on average. It has distorted with the cell's own period, and only 67% of the Hf and Zr that could have eight bonds keep them. An undistorted tetragonal phase would lie higher.", "r²SCAN+rVV10": -30.1, "r²SCAN": -24.4, "PBEsol": -25.2, "LDA": -38.8, "HSE06": -24.7}, {"member": "Ga", "r²SCAN+rVV10": -28.8, "r²SCAN": -24.5, "PBEsol": -26.3, "LDA": -39.3, "HSE06": -26.5}, {"member": "Sc", "r²SCAN+rVV10": -19.1, "r²SCAN": -14.2, "PBEsol": -17.7, "LDA": -31.8, "HSE06": -17.2}, {"member": "Y", "r²SCAN+rVV10": -25.7, "r²SCAN": -21.2, "PBEsol": -24.1, "LDA": -38.6, "HSE06": -23.6}, {"member": "La", "note": "A cell that was begun as the Pbcn phase ended nearest to the tetragonal one, 3.9 meV per formula unit lower in r²SCAN+rVV10, and isn't counted. Its own record lists a doubt. Of the Hf and Zr that could have eight bonds in the tetragonal cell, fewer keep them in r²SCAN (60%) than in r²SCAN+rVV10 (87%). So that cell has distorted there, and part of the difference between the functionals is one of structure.", "PBEsol": -24.8, "LDA": -37.1, "HSE06": -24.6}]}, {"quantity": "the polar phase's gap, in eV", "methods_and_checks": ["DFT, from structures that the learned potential PET-MAD proposed. Each semilocal functional has its own relaxations, and any other method is a single point on those of r²SCAN+rVV10. The gap counts a defect's level. The nearest checks against measurements follow. The HSE06 gap, against a film of Hf0.5Zr0.5O2: 6% too high on 1 value (mark 10%). This met our marks."], "members": [{"member": "Al", "r²SCAN+rVV10": 4.35, "r²SCAN": 4.37, "PBEsol": 3.84, "LDA": 3.82, "HSE06": 5.49}, {"member": "Ga", "r²SCAN+rVV10": 4.39, "r²SCAN": 4.4, "PBEsol": 3.87, "LDA": 3.86, "HSE06": 5.53}, {"member": "Sc", "r²SCAN+rVV10": 4.36, "r²SCAN": 4.36, "PBEsol": 3.83, "LDA": 3.83, "HSE06": 5.5}, {"member": "Y", "r²SCAN+rVV10": 4.35, "r²SCAN": 4.36, "PBEsol": 3.83, "LDA": 3.83, "HSE06": 5.49}, {"member": "La", "r²SCAN+rVV10": 4.28, "r²SCAN": 4.29, "PBEsol": 3.76, "LDA": 3.75, "HSE06": 5.41}], "agreement": {"margin": 0.03, "all methods": {"on_each_member's_sign": {"agree": 5, "disagree": 0}, "on_each_pair's_order": {"agree": 4, "disagree": 0, "too_close_to_tell": 6}}, "r²SCAN against r²SCAN+rVV10": {"on_each_member's_sign": {"agree": 5, "disagree": 0}, "on_each_pair's_order": {"agree": 5, "disagree": 0, "too_close_to_tell": 5}, "mean_difference": 0.01, "mean_absolute_difference_as_percent_of_the_mean_size": 0.2, "mean_absolute_difference_in_changes_between_members_as_percent_of_their_mean_size": 17.4}, "PBEsol against r²SCAN+rVV10": {"on_each_member's_sign": {"agree": 5, "disagree": 0}, "on_each_pair's_order": {"agree": 5, "disagree": 0, "too_close_to_tell": 5}, "mean_difference": -0.52, "mean_absolute_difference_as_percent_of_the_mean_size": 12.0, "mean_absolute_difference_in_changes_between_members_as_percent_of_their_mean_size": 17.4}, "LDA against r²SCAN+rVV10": {"on_each_member's_sign": {"agree": 5, "disagree": 0}, "on_each_pair's_order": {"agree": 5, "disagree": 0, "too_close_to_tell": 5}, "mean_difference": -0.528, "mean_absolute_difference_as_percent_of_the_mean_size": 12.1, "mean_absolute_difference_in_changes_between_members_as_percent_of_their_mean_size": 8.7}, "HSE06 against r²SCAN+rVV10": {"on_each_member's_sign": {"agree": 5, "disagree": 0}, "on_each_pair's_order": {"agree": 6, "disagree": 0, "too_close_to_tell": 4}, "mean_difference": 1.14, "mean_absolute_difference_as_percent_of_the_mean_size": 26.2, "mean_absolute_difference_in_changes_between_members_as_percent_of_their_mean_size": 8.7}}}, {"quantity": "the barrier to uniform reversal by the tetragonal structure, in meV per formula unit", "methods_and_checks": ["DFT, from structures that the learned potential PET-MAD proposed. Each semilocal functional has its own relaxations, and any other method is a single point on those of r²SCAN+rVV10. A barrier is its top over the starting state, so it leaves out the larger climb from any lower structure on the way. Barriers have no measured values. The nearest checks against measurements follow, for r²SCAN+rVV10. The steepest slope of a uniform reversal's energy against its polarisation, on the route where it's least, against the coercive fields along c of (111) HfO2 films with Ce, Y or Zr: 7.7 times as large on 5 values (mark 50%). This missed our marks. Films switch by nuclei and moving walls."], "members": [{"member": "Al", "r²SCAN+rVV10": 49.8, "r²SCAN": 51.7, "PBEsol": 44.2, "LDA": 41.8, "HSE06": 52.6}, {"member": "Ga", "r²SCAN+rVV10": 41.7, "r²SCAN": 41.1, "PBEsol": 34.7, "HSE06": 40.5}, {"member": "Sc", "r²SCAN+rVV10": 52.4, "r²SCAN": 51.7, "PBEsol": 47.0, "LDA": 47.9, "HSE06": 53.4}, {"member": "Y", "note": "Its own record lists a doubt. The free path reaches the same state as the route by the tetragonal structure over a lower top whose rows are also in step, so that band's barrier may be only an upper bound. The rest of the free path needn't be uniform, though.", "r²SCAN": 30.8, "PBEsol": 23.9, "LDA": 23.2, "HSE06": 31.0}, {"member": "La", "note": "Its own record lists a doubt. In PBEsol, the top of the route by the tetragonal structure didn't settle, so it has no value there.", "r²SCAN+rVV10": 32.0, "r²SCAN": 32.8, "LDA": 27.3, "HSE06": 28.9}]}, {"quantity": "the barrier to uniform reversal across the cation planes, in meV per formula unit", "methods_and_checks": ["DFT, from structures that the learned potential PET-MAD proposed. Each semilocal functional has its own relaxations, and any other method is a single point on those of r²SCAN+rVV10. A barrier is its top over the starting state, so it leaves out the larger climb from any lower structure on the way. Barriers have no measured values. The nearest checks against measurements follow, for r²SCAN+rVV10. The steepest slope of a uniform reversal's energy against its polarisation, on the route where it's least, against the coercive fields along c of (111) HfO2 films with Ce, Y or Zr: 7.7 times as large on 5 values (mark 50%). This missed our marks. Films switch by nuclei and moving walls."], "members": [{"member": "Al", "r²SCAN+rVV10": 157.8, "r²SCAN": 171.2, "PBEsol": 156.8, "LDA": 153.4, "HSE06": 188.1}, {"member": "Ga", "r²SCAN+rVV10": 150.2, "r²SCAN": 164.0, "PBEsol": 151.8, "LDA": 147.0, "HSE06": 182.9}, {"member": "Sc", "r²SCAN+rVV10": 152.3, "r²SCAN": 164.8, "PBEsol": 154.1, "LDA": 150.2, "HSE06": 184.2}, {"member": "Y", "r²SCAN+rVV10": 155.8, "r²SCAN": 167.8, "PBEsol": 156.7, "LDA": 153.2, "HSE06": 187.7}, {"member": "La", "r²SCAN+rVV10": 156.0, "r²SCAN": 166.6, "PBEsol": 153.3, "LDA": 151.3, "HSE06": 182.3}], "agreement": {"margin": 2.0, "all methods": {"on_each_member's_sign": {"agree": 5, "disagree": 0}, "on_each_pair's_order": {"agree": 4, "disagree": 0, "too_close_to_tell": 6}}, "r²SCAN against r²SCAN+rVV10": {"on_each_member's_sign": {"agree": 5, "disagree": 0}, "on_each_pair's_order": {"agree": 5, "disagree": 0, "too_close_to_tell": 5}, "mean_difference": 12.5, "mean_absolute_difference_as_percent_of_the_mean_size": 8.1, "mean_absolute_difference_in_changes_between_members_as_percent_of_their_mean_size": 41.3}, "PBEsol against r²SCAN+rVV10": {"on_each_member's_sign": {"agree": 5, "disagree": 0}, "on_each_pair's_order": {"agree": 5, "disagree": 0, "too_close_to_tell": 5}, "mean_difference": 0.12, "mean_absolute_difference_as_percent_of_the_mean_size": 1.0, "mean_absolute_difference_in_changes_between_members_as_percent_of_their_mean_size": 61.4}, "LDA against r²SCAN+rVV10": {"on_each_member's_sign": {"agree": 5, "disagree": 0}, "on_each_pair's_order": {"agree": 6, "disagree": 0, "too_close_to_tell": 4}, "mean_difference": -3.4, "mean_absolute_difference_as_percent_of_the_mean_size": 2.2, "mean_absolute_difference_in_changes_between_members_as_percent_of_their_mean_size": 37.0}, "HSE06 against r²SCAN+rVV10": {"on_each_member's_sign": {"agree": 5, "disagree": 0}, "on_each_pair's_order": {"agree": 4, "disagree": 0, "too_close_to_tell": 6}, "mean_difference": 30.6, "mean_absolute_difference_as_percent_of_the_mean_size": 19.8, "mean_absolute_difference_in_changes_between_members_as_percent_of_their_mean_size": 76.2}}}, {"quantity": "the barrier on the lowest free path found, in meV per formula unit", "methods_and_checks": ["DFT, from structures that the learned potential PET-MAD proposed. Each semilocal functional has its own relaxations, and any other method is a single point on those of r²SCAN+rVV10. A barrier is its top over the starting state, so it leaves out the larger climb from any lower structure on the way. On a free path the rows of atoms needn't reverse in step, so its barrier depends on the cell's size. The main method is r²SCAN+rVV10. The other methods have only the saddle that is highest in the main one. Barriers have no measured values. The nearest checks against measurements follow, for r²SCAN+rVV10. The steepest slope of a uniform reversal's energy against its polarisation, on the route where it's least, against the coercive fields along c of (111) HfO2 films with Ce, Y or Zr: 7.7 times as large on 5 values (mark 50%). This missed our marks. Films switch by nuclei and moving walls."], "members": [{"member": "Al", "note": "Its own record lists a doubt. The structure found as the free path's top lies no higher than an end of its path in LDA (-0.4 meV per formula unit), so it's no top there, and isn't given as a barrier. The free path's top lies at 1.19 eV a cell in PET-MAD and 0.20 in r²SCAN+rVV10, where an atom has moved 0.52 Å from the path. So the search is a poor guide here, and it wasn't tested that this saddle still joins the two states.", "r²SCAN": 9.0, "PBEsol": 3.3, "HSE06": 10.9}, {"member": "Ga", "r²SCAN": 23.7, "PBEsol": 17.0, "LDA": 13.5, "HSE06": 24.9}, {"member": "Sc", "r²SCAN+rVV10": 40.2, "r²SCAN": 38.2, "PBEsol": 35.6, "LDA": 38.4, "HSE06": 38.3}, {"member": "Y", "note": "Its rows are in step at its top.", "r²SCAN": 26.6, "PBEsol": 19.5, "LDA": 16.6, "HSE06": 27.7}, {"member": "La", "note": "Its rows are in step at its top.", "r²SCAN+rVV10": 30.5, "r²SCAN": 31.1, "PBEsol": 24.1, "LDA": 22.8}]}, {"quantity": "the polarisation that reverses by the tetragonal structure, in μC/cm²", "methods_and_checks": ["DFT, from structures that the learned potential PET-MAD proposed. Each semilocal functional has its own relaxations, and any other method is a single point on those of r²SCAN+rVV10. The nearest checks against measurements follow, for r²SCAN+rVV10. The polarisation by the tetragonal route, against spontaneous ones inferred from Y-doped HfO2 films: 12% off on 3 values (mark 20%). This met our marks. That polarisation, against √3 times the remanent one of (111) HfO2 films with Ce, Y or Zr: 2.1 times as large on 5 values (mark 20%); the changes are 46% off; 2 of 2 go the right way. This missed our marks. A remanent value counts only the part of a film that is polar and switches."], "members": [{"member": "Al", "r²SCAN+rVV10": 44.7, "r²SCAN": 42.2, "PBEsol": 45.6, "LDA": 48.5}, {"member": "Ga", "r²SCAN+rVV10": 44.6, "r²SCAN": 42.1, "PBEsol": 45.4, "LDA": 48.6}, {"member": "Sc", "r²SCAN+rVV10": 47.9, "r²SCAN": 45.7, "PBEsol": 48.6, "LDA": 51.0}, {"member": "Y", "r²SCAN+rVV10": 42.1, "r²SCAN": 40.4, "PBEsol": 43.0, "LDA": 45.0}, {"member": "La", "r²SCAN+rVV10": 41.4, "r²SCAN": 39.6, "PBEsol": 42.1, "LDA": 44.1}], "agreement": {"margin": 0.3, "all methods": {"on_each_member's_sign": {"agree": 5, "disagree": 0}, "on_each_pair's_order": {"agree": 9, "disagree": 0, "too_close_to_tell": 1}}, "r²SCAN against r²SCAN+rVV10": {"on_each_member's_sign": {"agree": 5, "disagree": 0}, "on_each_pair's_order": {"agree": 9, "disagree": 0, "too_close_to_tell": 1}, "mean_difference": -2.14, "mean_absolute_difference_as_percent_of_the_mean_size": 4.8, "mean_absolute_difference_in_changes_between_members_as_percent_of_their_mean_size": 14.7}, "PBEsol against r²SCAN+rVV10": {"on_each_member's_sign": {"agree": 5, "disagree": 0}, "on_each_pair's_order": {"agree": 9, "disagree": 0, "too_close_to_tell": 1}, "mean_difference": 0.8, "mean_absolute_difference_as_percent_of_the_mean_size": 1.8, "mean_absolute_difference_in_changes_between_members_as_percent_of_their_mean_size": 3.8}, "LDA against r²SCAN+rVV10": {"on_each_member's_sign": {"agree": 5, "disagree": 0}, "on_each_pair's_order": {"agree": 9, "disagree": 0, "too_close_to_tell": 1}, "mean_difference": 3.3, "mean_absolute_difference_as_percent_of_the_mean_size": 7.5, "mean_absolute_difference_in_changes_between_members_as_percent_of_their_mean_size": 22.4}}}, {"quantity": "the polarisation that reverses across the cation planes, in μC/cm²", "methods_and_checks": ["DFT, from structures that the learned potential PET-MAD proposed. Each semilocal functional has its own relaxations, and any other method is a single point on those of r²SCAN+rVV10. The nearest checks against measurements follow, for r²SCAN+rVV10. The polarisation by the tetragonal route, against spontaneous ones inferred from Y-doped HfO2 films: 12% off on 3 values (mark 20%). This met our marks. That polarisation, against √3 times the remanent one of (111) HfO2 films with Ce, Y or Zr: 2.1 times as large on 5 values (mark 20%); the changes are 46% off; 2 of 2 go the right way. This missed our marks. A remanent value counts only the part of a film that is polar and switches."], "members": [{"member": "Al", "r²SCAN+rVV10": 76.4, "r²SCAN": 78.2, "PBEsol": 75.7, "LDA": 75.0}, {"member": "Ga", "r²SCAN+rVV10": 77.2, "r²SCAN": 78.8, "PBEsol": 76.5, "LDA": 76.0}, {"member": "Sc", "r²SCAN+rVV10": 74.3, "r²SCAN": 75.5, "PBEsol": 73.8, "LDA": 73.5}, {"member": "Y", "r²SCAN+rVV10": 74.2, "r²SCAN": 75.4, "PBEsol": 73.7, "LDA": 73.5}, {"member": "La", "r²SCAN+rVV10": 73.0, "r²SCAN": 74.6, "PBEsol": 72.8, "LDA": 72.6}], "agreement": {"margin": 0.3, "all methods": {"on_each_member's_sign": {"agree": 5, "disagree": 0}, "on_each_pair's_order": {"agree": 9, "disagree": 0, "too_close_to_tell": 1}}, "r²SCAN against r²SCAN+rVV10": {"on_each_member's_sign": {"agree": 5, "disagree": 0}, "on_each_pair's_order": {"agree": 9, "disagree": 0, "too_close_to_tell": 1}, "mean_difference": 1.48, "mean_absolute_difference_as_percent_of_the_mean_size": 2.0, "mean_absolute_difference_in_changes_between_members_as_percent_of_their_mean_size": 15.1}, "PBEsol against r²SCAN+rVV10": {"on_each_member's_sign": {"agree": 5, "disagree": 0}, "on_each_pair's_order": {"agree": 9, "disagree": 0, "too_close_to_tell": 1}, "mean_difference": -0.52, "mean_absolute_difference_as_percent_of_the_mean_size": 0.7, "mean_absolute_difference_in_changes_between_members_as_percent_of_their_mean_size": 11.3}, "LDA against r²SCAN+rVV10": {"on_each_member's_sign": {"agree": 5, "disagree": 0}, "on_each_pair's_order": {"agree": 9, "disagree": 0, "too_close_to_tell": 1}, "mean_difference": -0.9, "mean_absolute_difference_as_percent_of_the_mean_size": 1.2, "mean_absolute_difference_in_changes_between_members_as_percent_of_their_mean_size": 23.6}}}]}